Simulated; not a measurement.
{"material": "monolayer ZrS₃ on Mo(110)", "family": "contacts to monolayer semiconductors", "design": {"channel": "ZrS3", "contact": "Mo", "face": null}, "system": "monolayer ZrS₃ on Mo(110)", "channel": "ZrS₃", "contact": "Mo", "contact_structure": "bcc", "contact_face": "(110)", "method": "One unstrained sheet on a slab of the contact, relaxed in r²SCAN+rVV10 by our DFT code, with 0.1 eV of Gaussian smearing, from a structure that the learned potential PET-MAD had chosen and relaxed. The free sheet's HSE06 band edges, with spin–orbit shifts from r²SCAN in VASP, are placed by the electrostatic potential at the sheet's innermost atoms. The values are the cells' weighted mean.", "check_against_measurements": {"summary": "Against published spectra of 18 monolayers on clean conductors (such as those of Bruix et al.), hole barriers were 0.20 eV off (root mean square, and 0.64 at worst), and the change from one channel to another 0.13 eV off, while three monolayer transistors' electron barriers (Xing et al. and Liu et al.) were 0.16 to 0.63 eV under the calculated ones. The change from one contact to another is much less sure: in those spectra it was 0.23 eV off, no better than predicting no change (0.20), and in devices, mostly of thicker flakes that were calculated as one sheet, it was 0.34 eV off against 0.42, a gain that rests on one laboratory's series, with only 5 of 14 large calculated changes measured at half their size or more. One more measured contact gave no result, as its relaxation didn't settle. A later comparison, with one spectrum each of MoSSe, WSSe, PtTe₂, phosphorene, arsenene and PbI₂ (such as that of Sakano et al.), was worse: their hole barriers were 0.38 eV off (0.73 for phosphorene), and a change of channel 0.41 eV, against 0.73 for predicting none. Beyond those, only the dichalcogenides of Mo and W, PtSe₂, InSe and GaSe were compared. The other properties, the metallic compounds and most of the other contacts weren't.", "properties": {"electron barrier": {"bar": "missed, with an error of 0.23 eV in a change of contact in spectra, against 0.20 for predicting no change, though it met the bar in devices and, over all the spectra, for a change of channel", "least_change_taken_as_resolved": "0.45 eV"}, "hole barrier": {"bar": "missed, with an error of 0.23 eV in a change of contact in spectra, against 0.20 for predicting no change, though it met the bar in devices and, over all the spectra, for a change of channel", "least_change_taken_as_resolved": "0.45 eV"}}, "failed": {"a barrier's change between two contacts, against spectra": "an error in a change of 0.23 eV, against a bar of 0.40 and 0.20 for predicting no change, though it beat that against devices"}}, "limits": "This is an ideal, clean and static contact to an undoped sheet, unlike a metal that is evaporated straight onto one. The free sheet's edges are moved rigidly, which leaves out the contact's screening of the gap and the mixing of their states. Barriers read from transistors can be far lower. Only pure Fe, Co and Ni have spin, and no charge density wave is looked for, though a contact's free top layer can relax into one. The sheet can shift one thin slab's work function by up to about 0.3 eV.", "caution": "Some of these results are doubtful; see the notes after them.", "definitions": "The electron barrier is the sheet's conduction edge less the Fermi level, and the hole barrier the Fermi level less its valence edge. The spacing is between the two facing planes of atoms. The work of separation parts the two without letting either relax.", "free_sheet": {"structure": "ZrSe₃ type", "lattice_A": [3.635, 5.155], "ionisation_energy_eV": 6.634, "electron_affinity_eV": 4.61}, "values": {"electron_barrier_eV": -0.015, "hole_barrier_eV": 2.039, "work_function_of_slab_underside_eV": 4.682, "vacuum_level_change_on_adding_sheet_eV": 0.008, "rigid_work_of_separation_J_per_m2": 5.545, "spacing_between_outer_planes_A": 1.861}, "cells": [{"contact_thickness": "4 planes", "contact_strains": [0.0041, 0.0013], "area_A2": 56.21, "weight": 0.5, "values": {"electron_barrier_eV": -0.02, "hole_barrier_eV": 2.044, "work_function_of_slab_underside_eV": 4.664, "vacuum_level_change_on_adding_sheet_eV": 0.022, "rigid_work_of_separation_J_per_m2": 5.602, "spacing_between_outer_planes_A": 1.854}, "largest_force_eV_per_A": 0.02, "structure_from_learned_potential": {"cell_A": [[3.635, 5.155, 0.0], [-7.269, 5.155, 0.0], [0.0, 0.0, 28.62]], "symbols": ["Zr", "Zr", "S", "S", "S", "S", "S", "S", "Zr", "Zr", "S", "S", "S", "S", "S", "S", "Zr", "Zr", "S", "S", "S", "S", "S", "S", "Mo", "Mo", "Mo", "Mo", "Mo", "Mo", "Mo", "Mo", "Mo", "Mo", "Mo", "Mo", "Mo", "Mo", "Mo", "Mo", "Mo", "Mo", "Mo", "Mo", "Mo", "Mo", "Mo", "Mo", "Mo", "Mo", "Mo", "Mo", "Mo", "Mo", "Mo", "Mo"], "positions_A": [[-1.777, 10.58, 20.04], [0.038, 13.129, 17.249], [-3.288, 11.724, 15.253], [0.022, 11.605, 21.614], [-1.783, 14.299, 15.8], [0.048, 14.692, 21.614], [-1.752, 13.144, 19.102], [0.034, 15.736, 18.167], [1.854, 5.415, 20.085], [3.663, 7.949, 17.327], [-0.26, 6.104, 15.309], [3.679, 6.458, 21.614], [1.714, 8.7, 15.58], [3.653, 9.525, 21.62], [1.806, 7.976, 19.102], [3.659, 10.52, 18.214], [1.824, 10.563, 20.058], [3.626, 12.954, 17.261], [0.047, 11.586, 15.197], [3.647, 11.6, 21.613], [1.998, 14.034, 15.513], [3.652, 14.683, 21.611], [1.829, 13.151, 19.08], [3.669, 15.718, 18.127], [0.995, 5.092, 13.58], [1.913, 2.586, 13.755], [-2.718, 7.902, 13.512], [-1.9, 5.247, 13.746], [-0.929, 2.605, 13.538], [-0.028, 0.015, 13.436], [-4.598, 5.095, 13.478], [-3.622, 2.696, 13.737], [-1.817, 1.289, 11.369], [2.726, 3.866, 11.369], [-5.452, 3.866, 11.369], [-0.909, 6.444, 11.369], [0.0, 3.866, 11.369], [0.909, 1.289, 11.369], [-3.635, 6.444, 11.369], [-2.726, 3.866, 11.369], [-0.909, 2.577, 9.129], [0.0, 0.0, 9.129], [-4.543, 5.155, 9.129], [-3.635, 2.577, 9.129], [0.909, 5.155, 9.129], [1.817, 2.577, 9.129], [-2.726, 7.732, 9.129], [-1.817, 5.155, 9.129], [0.0, 3.866, 7.0], [0.909, 1.289, 7.0], [-3.635, 6.444, 7.0], [-2.726, 3.866, 7.0], [-1.817, 1.289, 7.0], [2.726, 3.866, 7.0], [-5.452, 3.866, 7.0], [-0.909, 6.444, 7.0]]}, "structure_after_dft": {"cell_A": [[3.635, 5.155, 0.0], [-7.269, 5.155, 0.0], [0.0, 0.0, 28.62]], "symbols": ["Zr", "Zr", "S", "S", "S", "S", "S", "S", "Zr", "Zr", "S", "S", "S", "S", "S", "S", "Zr", "Zr", "S", "S", "S", "S", "S", "S", "Mo", "Mo", "Mo", "Mo", "Mo", "Mo", "Mo", "Mo", "Mo", "Mo", "Mo", "Mo", "Mo", "Mo", "Mo", "Mo", "Mo", "Mo", "Mo", "Mo", "Mo", "Mo", "Mo", "Mo", "Mo", "Mo", "Mo", "Mo", "Mo", "Mo", "Mo", "Mo"], "positions_A": [[-1.754, 10.588, 20.011], [0.102, 13.139, 17.199], [-3.233, 11.768, 15.245], [0.049, 11.607, 21.595], [-1.703, 14.32, 15.766], [0.076, 14.705, 21.6], [-1.712, 13.152, 19.102], [0.056, 15.746, 18.152], [1.886, 5.42, 20.054], [3.692, 8.001, 17.327], [-0.297, 6.093, 15.305], [3.704, 6.471, 21.595], [1.748, 8.698, 15.647], [3.677, 9.525, 21.593], [1.828, 7.979, 19.114], [3.693, 10.527, 18.207], [1.845, 10.569, 20.024], [3.595, 12.971, 17.258], [0.083, 11.573, 15.116], [3.673, 11.598, 21.597], [1.99, 14.068, 15.59], [3.678, 14.685, 21.588], [1.835, 13.153, 19.123], [3.682, 15.709, 18.113], [0.983, 5.082, 13.586], [1.935, 2.563, 13.702], [-2.652, 7.938, 13.51], [-1.882, 5.221, 13.717], [-0.918, 2.606, 13.542], [-0.065, -0.003, 13.493], [-4.612, 5.026, 13.479], [-3.567, 2.622, 13.696], [-1.817, 1.289, 11.374], [2.726, 3.866, 11.374], [-5.452, 3.866, 11.374], [-0.909, 6.444, 11.374], [0.0, 3.866, 11.374], [0.909, 1.289, 11.374], [-3.635, 6.444, 11.374], [-2.726, 3.866, 11.374], [-0.909, 2.577, 9.147], [0.0, 0.0, 9.147], [-4.543, 5.155, 9.147], [-3.635, 2.577, 9.147], [0.909, 5.155, 9.147], [1.817, 2.577, 9.147], [-2.726, 7.732, 9.147], [-1.817, 5.155, 9.147], [0.0, 3.866, 7.033], [0.909, 1.289, 7.033], [-3.635, 6.444, 7.033], [-2.726, 3.866, 7.033], [-1.817, 1.289, 7.033], [2.726, 3.866, 7.033], [-5.452, 3.866, 7.033], [-0.909, 6.444, 7.033]]}}, {"contact_thickness": "5 planes", "contact_strains": [0.0041, 0.0013], "area_A2": 56.21, "weight": 0.5, "values": {"electron_barrier_eV": -0.01, "hole_barrier_eV": 2.034, "work_function_of_slab_underside_eV": 4.7, "vacuum_level_change_on_adding_sheet_eV": -0.007, "rigid_work_of_separation_J_per_m2": 5.487, "spacing_between_outer_planes_A": 1.867}, "largest_force_eV_per_A": 0.031, "structure_from_learned_potential": {"cell_A": [[3.635, 5.155, 0.0], [-7.269, 5.155, 0.0], [0.0, 0.0, 30.86]], "symbols": ["Zr", "Zr", "S", "S", "S", "S", "S", "S", "Zr", "Zr", "S", "S", "S", "S", "S", "S", "Zr", "Zr", "S", "S", "S", "S", "S", "S", "Mo", "Mo", "Mo", "Mo", "Mo", "Mo", "Mo", "Mo", "Mo", "Mo", "Mo", "Mo", "Mo", "Mo", "Mo", "Mo", "Mo", "Mo", "Mo", "Mo", "Mo", "Mo", "Mo", "Mo", "Mo", "Mo", "Mo", "Mo", "Mo", "Mo", "Mo", "Mo", "Mo", "Mo", "Mo", "Mo", "Mo", "Mo", "Mo", "Mo"], "positions_A": [[-1.785, 10.585, 22.276], [0.034, 13.128, 19.486], [-3.284, 11.719, 17.488], [0.014, 11.615, 23.846], [-1.785, 14.295, 18.036], [0.04, 14.702, 23.854], [-1.757, 13.147, 21.339], [0.026, 15.737, 20.403], [1.846, 5.42, 22.32], [3.659, 7.947, 19.563], [-0.262, 6.103, 17.544], [3.669, 6.469, 23.845], [1.714, 8.698, 17.82], [3.645, 9.536, 23.86], [1.801, 7.98, 21.339], [3.651, 10.52, 20.449], [1.817, 10.569, 22.293], [3.623, 12.953, 19.496], [0.05, 11.585, 17.432], [3.64, 11.61, 23.845], [1.997, 14.034, 17.748], [3.645, 14.692, 23.85], [1.826, 13.155, 21.315], [3.661, 15.72, 20.364], [0.995, 5.089, 15.82], [1.911, 2.584, 15.99], [-2.718, 7.9, 15.748], [-1.899, 5.241, 15.984], [-0.93, 2.603, 15.778], [-0.031, 0.012, 15.671], [-4.596, 5.093, 15.716], [-3.622, 2.693, 15.972], [-1.817, 1.289, 13.601], [2.726, 3.866, 13.601], [-5.452, 3.866, 13.601], [-0.909, 6.444, 13.601], [0.0, 3.866, 13.601], [0.909, 1.289, 13.601], [-3.635, 6.444, 13.601], [-2.726, 3.866, 13.601], [-0.909, 2.577, 11.374], [0.0, 0.0, 11.374], [-4.543, 5.155, 11.374], [-3.635, 2.577, 11.374], [0.909, 5.155, 11.374], [1.817, 2.577, 11.374], [-2.726, 7.732, 11.374], [-1.817, 5.155, 11.374], [0.0, 3.866, 9.126], [0.909, 1.289, 9.126], [-3.635, 6.444, 9.126], [-2.726, 3.866, 9.126], [-1.817, 1.289, 9.126], [2.726, 3.866, 9.126], [-5.452, 3.866, 9.126], [-0.909, 6.444, 9.126], [0.909, 5.155, 7.0], [1.817, 2.577, 7.0], [-2.726, 7.732, 7.0], [-1.817, 5.155, 7.0], [-0.909, 2.577, 7.0], [3.635, 5.155, 7.0], [-4.543, 5.155, 7.0], [0.0, 7.732, 7.0]]}, "structure_after_dft": {"cell_A": [[3.635, 5.155, 0.0], [-7.269, 5.155, 0.0], [0.0, 0.0, 30.86]], "symbols": ["Zr", "Zr", "S", "S", "S", "S", "S", "S", "Zr", "Zr", "S", "S", "S", "S", "S", "S", "Zr", "Zr", "S", "S", "S", "S", "S", "S", "Mo", "Mo", "Mo", "Mo", "Mo", "Mo", "Mo", "Mo", "Mo", "Mo", "Mo", "Mo", "Mo", "Mo", "Mo", "Mo", "Mo", "Mo", "Mo", "Mo", "Mo", "Mo", "Mo", "Mo", "Mo", "Mo", "Mo", "Mo", "Mo", "Mo", "Mo", "Mo", "Mo", "Mo", "Mo", "Mo", "Mo", "Mo", "Mo", "Mo"], "positions_A": [[-1.766, 10.572, 22.246], [0.085, 13.126, 19.439], [-3.24, 11.744, 17.48], [0.035, 11.594, 23.83], [-1.725, 14.303, 18.028], [0.062, 14.687, 23.833], [-1.729, 13.134, 21.336], [0.048, 15.729, 20.387], [1.873, 5.403, 22.284], [3.672, 7.987, 19.552], [-0.279, 6.084, 17.533], [3.69, 6.453, 23.828], [1.75, 8.695, 17.882], [3.667, 9.511, 23.828], [1.817, 7.965, 21.352], [3.676, 10.516, 20.442], [1.834, 10.556, 22.261], [3.6, 12.959, 19.483], [0.099, 11.56, 17.368], [3.663, 11.584, 23.833], [1.997, 14.042, 17.806], [3.666, 14.673, 23.827], [1.831, 13.137, 21.353], [3.671, 15.696, 20.349], [0.994, 5.091, 15.8], [1.92, 2.59, 15.941], [-2.667, 7.932, 15.735], [-1.878, 5.216, 15.953], [-0.92, 2.614, 15.77], [-0.051, 0.006, 15.704], [-4.6, 5.064, 15.692], [-3.596, 2.628, 15.929], [-1.817, 1.289, 13.603], [2.726, 3.866, 13.603], [-5.452, 3.866, 13.603], [-0.909, 6.444, 13.603], [0.0, 3.866, 13.603], [0.909, 1.289, 13.603], [-3.635, 6.444, 13.603], [-2.726, 3.866, 13.603], [-0.909, 2.577, 11.382], [0.0, 0.0, 11.382], [-4.543, 5.155, 11.382], [-3.635, 2.577, 11.382], [0.909, 5.155, 11.382], [1.817, 2.577, 11.382], [-2.726, 7.732, 11.382], [-1.817, 5.155, 11.382], [0.0, 3.866, 9.151], [0.909, 1.289, 9.151], [-3.635, 6.444, 9.151], [-2.726, 3.866, 9.151], [-1.817, 1.289, 9.151], [2.726, 3.866, 9.151], [-5.452, 3.866, 9.151], [-0.909, 6.444, 9.151], [0.909, 5.155, 7.037], [1.817, 2.577, 7.037], [-2.726, 7.732, 7.037], [-1.817, 5.155, 7.037], [-0.909, 2.577, 7.037], [3.635, 5.155, 7.037], [-4.543, 5.155, 7.037], [0.0, 7.732, 7.037]]}}], "notes_on_the_results": {"notes": ["in the first cell, the atoms of the sheet's lowest plane lie from 1.53 to 2.18 Å over the contact's top plane, and the barriers are means over places that differ by up to 0.10 eV", "in the second cell, the atoms of the sheet's lowest plane lie from 1.55 to 2.21 Å over the contact's top plane, and the barriers are means over places that differ by up to 0.09 eV", "in the slab's own method the sheet's conduction edge lies at −0.23 eV from the Fermi level, so with 0.1 eV of smearing electrons enter that band and hold the Fermi level there; the electron barrier uses HSE06's edge with its spin–orbit shift, which lies at +0.21 eV from that one", "a bond in the sheet has changed by over 10%, so the barriers only say where the free sheet's edges would lie"]}, "run_times": ["starting structure from the learned potential PET-MAD, 2 runs (56 to 64 atoms): 47 to 98 s each on 16 vCPUs (AMD EPYC, Intel Xeon).", "r²SCAN+rVV10 relaxation in our DFT code, 2 runs (56 to 64 atoms): 368 to 406 s each on 16 vCPUs (Intel Xeon).", "r²SCAN+rVV10 single point in our DFT code, 2 runs (56 to 64 atoms): 142 to 274 s each on 16 vCPUs (Intel Xeon).", "r²SCAN+rVV10 single points on the whole and its two parts in our DFT code, 2 runs (56 to 64 atoms): 192 to 197 s each on 16 vCPUs (Intel Xeon)."]}